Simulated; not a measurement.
{"formula": "AgInTeS", "space_group": "I2_12_12_1", "property": "Raman spectrum", "method": {"name": "harmonic modes at Γ, from force constants by displacements in r²SCAN+rVV10, and Born charges and Raman tensors by perturbation theory in r²SCAN, with Placzek's formula for a powder's areas at 532 nm and 300 K, off resonance", "program": "The DFT code, with our own scripts for the modes, their symmetries and their areas", "known_error": "In our tests on 40 insulators, half of 110 measured Raman lines were met within 1.4%, and nine in ten within 7%; the line of largest area was the one that is measured strongest in 8 of 10 crystals (whose spectra we took from memory), and no efficiency was set against a measured one."}, "notes": ["Strongest means of largest area. Widths aren't calculated, and a narrow line may stand taller.", "A mode whose frequency is imaginary or zero has no Raman strength.", "Only a few kinds of bond are examined in naming a mode's motion, so it may also stretch others.", "A negative frequency is an imaginary one.", "Stability away from Γ wasn't calculated.", "The values leave out spin–orbit coupling.", "The remaining notes are on the crystal's structure and ground state.", "r²SCAN+rVV10 puts Cu's and Ag's filled d levels too high, so such a compound's gap is typically 0.6 to 1.1 eV too narrow, and can close.", "With spin–orbit coupling a gap in r²SCAN+rVV10 is usually too narrow, so it needn't be nearer the real one than the gap without."], "caution": "Some of these results are doubtful; see the notes after them.", "structure": {"cell": {"a": 6.017, "b": 6.318, "c": 11.949}, "sites": [["Ag", "4c", 0, 0.25, 0.0927], ["In", "4c", 0, 0.25, 0.6194], ["Te", "4a", 0.7733, 0, 0.25], ["S", "4b", 0.25, 0.975, 0]], "relaxed_in": "r²SCAN+rVV10", "starting_structure": "a calculated one, made by putting other elements into a structure from the Materials Project or the Crystallography Open Database and relaxing it with the learned potential PET-OMat"}, "values": {"lines_allowed_by_symmetry": 21, "strongest_line_cm-1": 161, "strongest_line_percent_of_area": 40, "strongest_line_efficiency_1e-9_per_cm_per_sr": 9100, "total_efficiency_1e-9_per_cm_per_sr": 23000, "lines": [{"frequency_cm-1": -6, "symmetry": "B2", "area_percent_of_strongest": null, "kinetic_energy_and_motion": "Ag 69%"}, {"frequency_cm-1": 33, "symmetry": "B3", "area_percent_of_strongest": null, "kinetic_energy_and_motion": "Ag 68%"}, {"frequency_cm-1": 44, "symmetry": "B1", "area_percent_of_strongest": null, "kinetic_energy_and_motion": "Ag 43%, In 33%, Te 22%"}, {"frequency_cm-1": 51, "symmetry": "A", "area_percent_of_strongest": 2, "kinetic_energy_and_motion": "Ag 67%, Te 17%"}, {"frequency_cm-1": 58, "symmetry": "B2", "area_percent_of_strongest": 1, "kinetic_energy_and_motion": "In 39%, Te 36%, Ag 23%"}, {"frequency_cm-1": 64, "symmetry": "B3", "area_percent_of_strongest": "<1", "kinetic_energy_and_motion": "In 63%, Ag 27%"}, {"frequency_cm-1": 91, "symmetry": "B3", "area_percent_of_strongest": 4, "kinetic_energy_and_motion": "Ag 60%, In 21%, Te 17%"}, {"frequency_cm-1": 117, "symmetry": "A", "area_percent_of_strongest": 11, "kinetic_energy_and_motion": "Te 39%, Ag 32%, In 28%"}, {"frequency_cm-1": 119, "symmetry": "B2", "area_percent_of_strongest": 7, "kinetic_energy_and_motion": "Te 53%, Ag 28%, In 17%"}, {"frequency_cm-1": 126, "symmetry": "B1", "area_percent_of_strongest": 14, "kinetic_energy_and_motion": "Te 70%, Ag 27%"}, {"frequency_cm-1": 128, "symmetry": "B2", "area_percent_of_strongest": 11, "kinetic_energy_and_motion": "Ag 49%, In 35%"}, {"frequency_cm-1": 161, "symmetry": "A", "area_percent_of_strongest": 100, "kinetic_energy_and_motion": "In 51%, Te 44%"}, {"frequency_cm-1": 161, "symmetry": "B1", "area_percent_of_strongest": 5, "kinetic_energy_and_motion": "Te 68%, In 28%"}, {"frequency_cm-1": 179, "symmetry": "B3", "area_percent_of_strongest": "<1", "kinetic_energy_and_motion": "In 64%, Te 33%"}, {"frequency_cm-1": 181, "symmetry": "B2", "area_percent_of_strongest": "<1", "kinetic_energy_and_motion": "In 51%, Te 48%"}, {"frequency_cm-1": 208, "symmetry": "B1", "area_percent_of_strongest": 7, "kinetic_energy_and_motion": "S 93%; stretches Ag–S"}, {"frequency_cm-1": 212, "symmetry": "B3", "area_percent_of_strongest": 9, "kinetic_energy_and_motion": "S 80%, Ag 17%; stretches Ag–S"}, {"frequency_cm-1": 269, "symmetry": "B2", "area_percent_of_strongest": 4, "kinetic_energy_and_motion": "S 79%, In 17%; stretches In–S and Ag–S"}, {"frequency_cm-1": 274, "symmetry": "A", "area_percent_of_strongest": 73, "kinetic_energy_and_motion": "S 92%; stretches Ag–S and In–S"}, {"frequency_cm-1": 290, "symmetry": "B3", "area_percent_of_strongest": "<1", "kinetic_energy_and_motion": "S 86%; stretches In–S"}, {"frequency_cm-1": 296, "symmetry": "B1", "area_percent_of_strongest": "<1", "kinetic_energy_and_motion": "S 92%; stretches In–S"}], "optical_modes_by_where_symmetry_allows_them": {"Raman": "4A", "Raman and infrared": "5B1 + 6B2 + 6B3"}, "mean_electronic_permittivity": 8.16}, "ground_state": {"method": "r²SCAN+rVV10", "program": "dft", "energy_above_hull_meV_per_atom": 44, "magnetic_order": "none"}, "notes_on_the_results": {"notes": ["Its lines under 50 cm⁻¹ aren't counted among the strongest, in the shares or in the efficiencies. They lie close to the laser's own line, and their areas go nearly as the inverse square of an unsure frequency. As calculated, and in percent of the strongest line above 50 cm⁻¹, those areas are 6 at 33 and under 1 at 44 cm⁻¹.", "The line at 274 cm⁻¹ is 73% as strong as the strongest, so the calculation's error could make them change places.", "In the vibration at 161 cm⁻¹, with the largest move of an atom taken as 0.1 Å, the first-order changes of length include +0.02 Å for In–S (2.51 Å long), +0.05 Å for Ag–S (2.55 Å long), −0.11 Å for In–Te (2.76 Å long) and +0.04 Å for Ag–Te (2.81 Å long).", "With a least direct gap of only 0.72 eV in r²SCAN+rVV10, the Raman strengths are rough, and in our test a gap of 1.2 eV gave ZnO the wrong strongest line. They grow fast as a gap narrows, so any error in the gap shows in them, and a laser of 2.33 eV that is near the real gap, or above it, gives other strengths, by resonance.", "The lowest frequency is too near zero to tell whether the crystal would distort, since for such a vibration a real one under 20 cm⁻¹ can't be told from an imaginary one.", "Polar modes are given at their transverse frequencies, with only the Raman area that is scattered within about 15 cm⁻¹ of those. Their longitudinal and oblique waves scatter at other frequencies, up to 313 cm⁻¹, and are left out of the lines, the total and the shares."]}, "run_times": {"this_property": ["r²SCAN+rVV10 finite-difference Γ-point phonons with their ground state, 2 runs (8 atoms): 1.9 min (180 k-points) and 5.5 min (720 k-points) on 16 vCPUs (AMD EPYC).", "r²SCAN DFPT permittivity and Born charges with their ground state (8 atoms, 180 k-points, further k-points of its own for the field's response): 64 s on 16 vCPUs (AMD EPYC).", "r²SCAN DFPT Raman tensors and χ⁽²⁾ with their ground state (8 atoms, 4×4×4 k-mesh, 7×7×7 k-mesh for the density and further k-points of its own for the field's response): 13 min on 16 vCPUs (AMD EPYC).", "Together these used 5.8 vCPU-hours."]}}